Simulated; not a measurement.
{"what": "The least recoil energy that knocks AlF off a surface, as in sputtering and in the ion step of plasma atomic layer etching", "surface": "bare Al(111), then modified (added F: 6 in the cell, or 7.3 per nm²)", "kick": "It's given to the group AlF, led by its Al, along the outward normal. All its atoms get the same velocity, whereas a real collision usually hits one. Of a recoil of the Al alone, only 59% would be the motion of the group as a whole, so its threshold could be quite different.", "series": "Other records change the material, its ending, the modifier, its coverage, the kicked atoms or the angle.", "method": "Born–Oppenheimer molecular dynamics in plane-wave PAW DFT, with r²SCAN in VASP, a cutoff of 400 eV and no dipole correction. It has a shifted 2×2 mesh, Gaussian smearing of 0.2 eV, whose free energy it follows, and the PAW files Al and F.", "search": "The kicked atoms are given one common velocity, and the rest start still, at 0 K. Velocity Verlet moves them on VASP's forces, with no thermostat and a time step that keeps each move under about 0.1 Å. As bonds stretch, the electrons are solved again from spin-polarised starts, and a lower state is taken. A trial near the threshold then goes back to about where that state became the lower. The energy that it still gains is added to the outward motion of the kicked atoms and their ligands. A trial ends once the leading atom has turned back, or has come clear, with whatever it carries, by 2.5 Å more than the covalent radii's sum and at least 4 Å, or by 0.8 Å less once it's over the whole slab and pulled by under 0.2 eV/Å. One that does neither in 1.6 ps or 700 steps, or that nears the slab's next image, counts as not leaving. One that is clear counts as leaving if it has energy to spare. That is its kinetic energy along the normal, less the binding that remains and the numerical drift of the total energy, of which a hot molecule, or one with atoms that weren't kicked, is charged only its rise's share. The binding comes from the slab and the fragment calculated apart, each neutral and as it stands. Kicks are tried until one that takes it off and one that doesn't lie within 6%. That assumes that a stronger kick never does less, which can fail where the atom runs into others or can take them with it. Where that seemed likely, a weaker kick was tried too.", "limits": "This is one site and one direction, and counts only the first flight. What leaves is taken to be neutral, and the electrons stay in their lowest state that was found. Their total spin is free to change, which a real flight may be too quick for, and would then cost more. There are no vibrations, which would spread the threshold, and no spin–orbit coupling, which would lower it for a heavy open-shell atom. It isn't the ion energy at which sputtering begins, since an ion passes on only part of its energy, and that has to be turned outwards.", "check_against_measurements": "Three thresholds in r²SCAN were checked against electron-beam damage. A threshold's largest part is the energy to free an atom, which was checked by 24 elements' cohesive energies, without zero-point or spin–orbit terms. In r²SCAN those are a mean of 0.36 eV (6%) off, and the differences between elements 0.51 eV (25%), of which 94% have the right sign. The three thresholds meet the marks that were set beforehand, but those differences miss theirs, of 20%, so a comparison between elemental solids is rough. Al's own cohesive energy is 3.61 eV, 6.5% over the measured one (Kittel, 2005). Its bonds to other elements weren't checked.", "slab": "Al₆₀F₆, over 83 Å². The slab was cut from the bulk crystal, with 5 atomic layers. The lowest 2 are held at the bulk's places. The modified layer is the lowest, in r²SCAN+rVV10 in our DFT code, of those that learned potentials proposed after 8,640 trial structures. A plasma leaves a layer that is less ordered, and often thicker. Its lattice is r²SCAN+rVV10's, from our DFT code. Its free atoms were relaxed in r²SCAN in VASP, to a largest force of 0.03 eV/Å.", "threshold_in_r²SCAN": {"eV": 9.19, "between_eV": [8.975, 9.413], "found": "as the middle of those two kicks, to within 2.4%", "the_Al_leaves_just_above_it_as": "AlF", "ratio_to_the_frozen_removal_energy": 1.34}, "the_kicked_atoms": {"about": "In r²SCAN, before the kick. Bonds are judged by distance, up to 1.25 times the covalent radii's sum, but none is counted between a compound's cations, and only one for an H on a non-metal. Bader's charges scatter by about 0.1 e between like atoms.", "kicked_mass_Da": 46.0, "depth_of_the_Al_under_the_highest_atom_Å": 1.58, "bonds_to_the_rest_Å": {"Al–F": [1.71, 1.71, 1.73]}, "bonds_within_the_group_Å": {"Al–F": [1.63]}, "Bader_charges_e": {"the_kicked_Al": 2.52, "the_whole_group": 1.69, "mean_of_the_atoms_that_hold_it": {"F": -0.92}}}, "frozen_removal_energy": {"about": "The energy to take the kicked atoms far away with every atom frozen, theirs and the slab's, as single points on the r²SCAN structure. The slab and the free atoms are each neutral, and each the lowest that a few starting spins led to. The other methods start from r²SCAN's electronic states, and only rVV10 has long-range dispersion. Nothing relaxes, so it's more than a desorption energy.", "eV": {"r²SCAN": 6.84, "r²SCAN+rVV10": 6.99, "PBEsol": 6.36, "RPBE": 5.43}, "the_methods": "agree that it costs energy", "spread_eV": 1.56, "spread_%_of_r²SCAN's": 22.9, "moments_in_r²SCAN_μB": {"free AlF": 0, "the slab that is left": 0.0}}, "trials_in_r²SCAN": [{"kick_eV": 8.975, "outcome": "the Al turned back", "after_fs": 210, "steps_calculated": 99, "highest_rise_of_the_group's_centre_Å": 2.64, "drift_of_the_total_energy_%_of_the_kick": 1.0}, {"kick_eV": 9.413, "outcome": "AlF leaves", "after_fs": 133, "steps_calculated": 65, "highest_rise_of_the_group's_centre_Å": 3.56, "kinetic_energy_along_the_normal_eV": 0.77, "binding_that_remains_eV": 0.21, "spare_eV": 0.48, "gained_by_changes_of_spin_state_eV": 0.03, "drift_of_the_total_energy_%_of_the_kick": 1.5}, {"kick_eV": 9.872, "outcome": "AlF leaves", "after_fs": 105, "steps_calculated": 49, "highest_rise_of_the_group's_centre_Å": 3.52, "kinetic_energy_along_the_normal_eV": 1.56, "binding_that_remains_eV": 0.04, "spare_eV": 1.48, "gained_by_changes_of_spin_state_eV": 0.01, "drift_of_the_total_energy_%_of_the_kick": 0.5}], "the_slowest_flight_that_left": {"about": "In r²SCAN, after the kick of 9.413 eV. The rise, the kinetic energy and the pull are along the normal, for the centre of mass of the kicked atoms with any ligands that hung on them, less any that have broken away. Their moment is that within the PAW spheres, which hold only part of it.", "columns": ["fs", "rise_Å", "kinetic_energy_eV", "the_cell's_potential_energy_eV", "pull_back_eV_per_Å", "moment_μB"], "rows": [[8.52, 0.52, 7.58, 1.7, 5.98, 0.0], [19.58, 1.06, 4.28, 4.43, 5.18, 0.18], [32.18, 1.51, 2.2, 6.18, 3.82, 0.33], [53.89, 2.03, 1.03, 4.77, -0.07, 0.1], [78.13, 2.55, 1.02, 6.33, 0.69, 0.16], [104.22, 3.04, 0.8, 5.27, -0.03, 0.0], [129.48, 3.51, 0.78, 7.13, 0.13, 0.0]], "hardest_pull_eV_per_Å": 6.35, "at_a_rise_of_Å": 0.76, "as_AlF_comes_clear": {"angle_from_the_normal_deg": 14, "kinetic_energy_of_its_sideways_motion_eV": 0.05, "kinetic_energy_of_its_rotation_and_vibration_eV": 0.19, "kinetic_energy_of_the_slab_eV": 1.01, "largest_move_of_an_atom_of_the_slab_Å": 1.43}}, "tests_of_the_method": {"The frozen removal energy in r²SCAN on a shifted 4×4 mesh": {"eV": 6.82, "difference_eV": -0.02, "difference_%": -0.3}}, "structure": {"about": "In Å, with atoms counted from 0.", "cell": [[9.77, 0.0, 0.0], [-4.885, 8.461, 0.0], [0.0, 0.0, 27.8]], "symbols": ["Al", "Al", "Al", "Al", "Al", "Al", "Al", "Al", "Al", "Al", "Al", "Al", "Al", "Al", "Al", "Al", "Al", "Al", "Al", "Al", "Al", "Al", "Al", "Al", "Al", "Al", "Al", "Al", "Al", "Al", "Al", "Al", "Al", "Al", "Al", "Al", "Al", "Al", "Al", "Al", "Al", "Al", "Al", "Al", "Al", "Al", "Al", "Al", "Al", "F", "F", "Al", "Al", "Al", "Al", "Al", "Al", "Al", "Al", "Al", "Al", "Al", "F", "F", "F", "F"], "positions": [[-1.628, 2.82, 2.0], [-1.628, 5.64, 2.0], [-4.071, 7.051, 2.0], [0.814, 1.41, 2.0], [0.814, 4.23, 2.0], [3.256, 0.0, 2.0], [3.256, 2.82, 2.0], [3.256, 5.64, 2.0], [0.814, 7.051, 2.0], [5.699, 1.41, 2.0], [5.699, 4.23, 2.0], [8.141, 0.0, 2.0], [-0.814, 1.41, 4.303], [-0.814, 4.23, 4.303], [-3.256, 5.64, 4.303], [1.628, 0.0, 4.303], [1.628, 2.82, 4.303], [-0.814, 7.051, 4.303], [4.071, 1.41, 4.303], [4.071, 4.23, 4.303], [1.628, 5.64, 4.303], [6.513, 0.0, 4.303], [6.513, 2.82, 4.303], [4.071, 7.051, 4.303], [-0.006, -0.007, 6.688], [-0.012, 2.818, 6.716], [-2.461, 4.216, 6.688], [-2.458, 7.049, 6.673], [2.436, 1.408, 6.707], [-0.007, 5.635, 6.67], [4.871, -0.009, 6.688], [4.881, 2.82, 6.671], [2.431, 4.216, 6.657], [2.447, 7.034, 6.688], [7.33, 1.391, 6.67], [4.873, 5.623, 6.701], [-4.073, 7.015, 9.067], [0.812, 1.417, 9.052], [-1.665, 2.829, 9.059], [-1.64, 5.651, 9.021], [3.276, 0.004, 9.025], [0.84, 4.244, 9.072], [0.849, 7.024, 9.06], [5.711, 1.43, 9.02], [8.127, -0.027, 9.065], [5.67, 4.246, 9.23], [-3.216, 2.847, 11.571], [-3.088, 5.74, 11.551], [6.495, 0.066, 11.376], [-3.169, 5.692, 13.602], [-3.563, 4.336, 16.081], [3.25, 2.863, 9.064], [3.262, 5.638, 9.085], [-3.931, 4.456, 14.497], [1.668, 0.072, 11.37], [-0.79, 1.452, 11.387], [1.656, 2.884, 11.39], [-0.792, 4.228, 11.311], [2.949, 5.686, 13.158], [4.132, -1.328, 11.33], [4.13, 7.136, 11.373], [4.059, 1.459, 11.296], [-3.618, 3.06, 13.558], [1.855, 6.23, 14.279], [-5.604, 4.855, 14.274], [2.317, 4.116, 12.62]], "held_atoms": [0, 1, 2, 3, 4, 5, 6, 7, 8, 9, 10, 11, 12, 13, 14, 15, 16, 17, 18, 19, 20, 21, 22, 23], "kicked_atoms": [53, 50], "direction_of_the_kick": [0, 0, 1], "moves_of_over_0.2_Å_by_the_end_of_the_trial_at_9.413_eV": {"Al 46": [-0.01, -0.14, 0.91], "Al 47": [-0.05, 0.13, 1.24], "F 49": [0.4, 0.84, 1.09], "F 50": [-1.3, 0.43, 3.47], "Al 53": [0.18, 0.11, 3.63], "Al 56": [0.18, 0.25, 0.21], "Al 57": [-0.24, 0.01, 0.15], "Al 58": [0.41, -0.28, 0.71], "Al 60": [0.1, -0.29, 0.3], "F 62": [0.21, -0.88, 0.9], "F 63": [0.13, 0.32, -0.47], "F 64": [-0.41, -0.01, 1.19], "F 65": [0.53, -0.19, 0.44]}}, "run_times": ["r²SCAN relaxation in VASP (66 atoms): 1,501 s on 32 vCPUs (AMD EPYC).", "single point in VASP (r²SCAN), 6 runs (64 to 66 atoms): 202 to 509 s each on 32 vCPUs (AMD EPYC).", "single points of a free atom or molecule in VASP, in several spin states (r²SCAN), 3 runs (2 atoms): 37 to 53 s each on 16 vCPUs (AMD EPYC, Intel Xeon).", "a leg of a r²SCAN trajectory in VASP, 6 runs (66 atoms): 1,913 to 6,356 s each on 32 vCPUs (AMD EPYC, Intel Xeon).", "single points in VASP (r²SCAN, r²SCAN+rVV10, PBEsol, RPBE), 2 runs (64 to 66 atoms): 166 to 265 s each on 32 vCPUs (AMD EPYC, Intel Xeon).", "single points of a free atom or molecule in VASP, in several spin states (r²SCAN, r²SCAN+rVV10, PBEsol, RPBE) (2 atoms): 49 s on 16 vCPUs (AMD EPYC).", "r²SCAN single point in VASP, with Bader's charges by critic2 (66 atoms): 211 s on 32 vCPUs (AMD EPYC)."]}